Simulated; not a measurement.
{"material": "amorphous La₀.₉Y₀.₁O₁.₀₉N₀.₂₇ on 4H-SiC", "family": "amorphous insulators on GaN and silicon carbide", "design": {"channel": "4H-SiC", "host": "La", "guest": "Y", "share": 0.1, "nitrogen": 0.2}, "what": "one periodic stack of amorphous La₀.₉Y₀.₁O₁.₀₉N₀.₂₇ and 4H-SiC(0001), with two interfaces", "formula": "La35Y4C120H24N13O51Si120", "method": "Quenched from the melt with the learned potential PET-MAD, and partly relaxed in r²SCAN with the channel's inner planes held. The barriers use this stack's line-up, HSE06 edges for the channel, and dielectric-dependent PBE0 edges for the vibrating glass. The channel is two mirrored halves, whose backs are capped with hydrogen and face each other across a gap.", "check_against_measurements": {"summary": "Barriers for holes were compared with 18 photoemission values from three groups, mostly of simple oxides on GaN. A change of insulator within one group's values was 0.63 eV off, against 1.03 eV for predicting no change, but among the metal oxides alone it was hardly better than predicting no change. Barriers for electrons failed the same check (1.6 eV off, no better than no change), and oxynitrides, the interface's own dipole and the other properties are unchecked.", "properties": {"barrier for holes": {"bar": "missed, with an error in a change of 0.63 eV, where 0.5 was allowed and predicting no change gives 1.03", "least_change_taken_as_resolved": "0.65 eV"}}, "failed": {"barrier for electrons": "an error in a change of 1.63 eV, against a bar of 0.50 and 1.60 for predicting no change"}}, "known_limit": "Against 12 measured cases on GaN and SiC, ten of this method's conduction edges were within about 0.8 eV, as often high as low. MgO's was about 3 eV too low, and that of an oxide of Al and Ti 1.5 eV too high. So a change in the barrier for electrons between insulators was no better than predicting none.", "caveats": ["By our own rule, a cell is partly crystallised if its cations' strongest Bragg peak is over half a perfect crystal's. Glassy ones have 0.15 to 0.4 of it, and some lie between.", "The hybrid's gaps of these glasses can miss those of real films by about 2 eV either way. Silica's is 9.9 eV against a measured 8.9 (Afanas'ev and Stesmans, 2000), and MgO's barriers on GaN are 2.3 eV for holes and 0.1 for electrons, against a measured 1.2 and 2.8 (Supardan and colleagues, 2019)."], "quench_ps": 13.8, "partly_crystallised": false, "strongest_bragg_peak_of_the_cations": 0.288, "barriers_ev": {"electrons": -0.309, "holes": 0.51}, "r2scan_gap_at_one_k_point_ev": 1.677, "largest_force_left_ev_angstrom": 0.257, "structure_from_learned_potential": {"lattice_angstrom": [[9.228, 5.328, 0.0], [-9.228, 5.328, 0.0], [0.0, 0.0, 49.142]], "sites_fractional": [["Si", 0.0021, 0.5031, 0.5589], ["Si", 0.1712, 0.8331, 0.5573], ["Si", 0.0111, 0.0045, 0.5622], ["Si", 0.1682, 0.336, 0.5592], ["Si", 0.3349, 0.6702, 0.5592], ["Si", 0.3541, 0.1677, 0.554], ["Si", 0.4987, 0.4994, 0.5582], ["Si", 0.6683, 0.8488, 0.5619], ["Si", 0.5001, 0.0232, 0.5545], ["Si", 0.6432, 0.3129, 0.5538], ["Si", 0.8276, 0.6663, 0.5601], ["Si", 0.8336, 0.1763, 0.5577], ["C", 0.1681, 0.667, 0.5447], ["C", 0.3275, 0.9956, 0.5413], ["C", 0.1772, 0.17, 0.5473], ["C", 0.3343, 0.5031, 0.5459], ["C", 0.5003, 0.8449, 0.5472], ["C", 0.4995, 0.3419, 0.5413], ["C", 0.6644, 0.6735, 0.5473], ["C", 0.8405, 0.0074, 0.5476], ["C", 0.6716, 0.1681, 0.5412], ["C", 0.8228, 0.4932, 0.5474], ["C", 0.9992, 0.8314, 0.5471], ["C", 0.0032, 0.3366, 0.5452], ["Si", 0.1671, 0.6665, 0.5066], ["Si", 0.3317, 0.9984, 0.5044], ["Si", 0.1682, 0.167, 0.5073], ["Si", 0.3331, 0.5004, 0.507], ["Si", 0.5002, 0.8356, 0.5073], ["Si", 0.4998, 0.3354, 0.5044], ["Si", 0.6665, 0.6687, 0.5076], ["Si", 0.8348, 0.0009, 0.5079], ["Si", 0.668, 0.1666, 0.5043], ["Si", 0.8312, 0.4988, 0.5072], ["Si", 0.9992, 0.833, 0.5075], ["Si", 0.001, 0.334, 0.5068], ["C", 0.1667, 0.5, 0.4937], ["C", 0.3333, 0.8333, 0.4937], ["C", 0.1667, 1.0, 0.4937], ["C", 0.3333, 0.3333, 0.4937], ["C", 0.5, 0.6667, 0.4937], ["C", 0.5, 0.1667, 0.4937], ["C", 0.6667, 0.5, 0.4937], ["C", 0.8333, 0.8333, 0.4937], ["C", 0.6667, 1.0, 0.4937], ["C", 0.8333, 0.3333, 0.4937], ["C", 0.0, 0.6667, 0.4937], ["C", 0.0, 0.1667, 0.4937], ["Si", 0.1667, 0.5, 0.4552], ["Si", 0.3333, 0.8333, 0.4552], ["Si", 0.1667, 1.0, 0.4552], ["Si", 0.3333, 0.3333, 0.4552], ["Si", 0.5, 0.6667, 0.4552], ["Si", 0.5, 0.1667, 0.4552], ["Si", 0.6667, 0.5, 0.4552], ["Si", 0.8333, 0.8333, 0.4552], ["Si", 0.6667, 1.0, 0.4552], ["Si", 0.8333, 0.3333, 0.4552], ["Si", 0.0, 0.6667, 0.4552], ["Si", 0.0, 0.1667, 0.4552], ["C", 0.1667, 0.6667, 0.4423], ["C", 0.3333, 0.0, 0.4423], ["C", 0.1667, 0.1667, 0.4423], ["C", 0.3333, 0.5, 0.4423], ["C", 0.5, 0.8333, 0.4423], ["C", 0.5, 0.3333, 0.4423], ["C", 0.6667, 0.6667, 0.4423], ["C", 0.8333, 0.0, 0.4423], ["C", 0.6667, 0.1667, 0.4423], ["C", 0.8333, 0.5, 0.4423], ["C", 0.0, 0.8333, 0.4423], ["C", 0.0, 0.3333, 0.4423], ["Si", 0.1667, 0.6667, 0.4039], ["Si", 0.3333, 0.0, 0.4039], ["Si", 0.1667, 0.1667, 0.4039], ["Si", 0.3333, 0.5, 0.4039], ["Si", 0.5, 0.8333, 0.4039], ["Si", 0.5, 0.3333, 0.4039], ["Si", 0.6667, 0.6667, 0.4039], ["Si", 0.8333, 0.0, 0.4039], ["Si", 0.6667, 0.1667, 0.4039], ["Si", 0.8333, 0.5, 0.4039], ["Si", 0.0, 0.8333, 0.4039], ["Si", 0.0, 0.3333, 0.4039], ["C", 1.0, 0.5, 0.3912], ["C", 0.1667, 0.8333, 0.3912], ["C", 0.0, 0.0, 0.3912], ["C", 0.1667, 0.3333, 0.3912], ["C", 0.3333, 0.6667, 0.3912], ["C", 0.3333, 0.1667, 0.3912], ["C", 0.5, 0.5, 0.3912], ["C", 0.6667, 0.8333, 0.3912], ["C", 0.5, 1.0, 0.3912], ["C", 0.6667, 0.3333, 0.3912], ["C", 0.8333, 0.6667, 0.3912], ["C", 0.8333, 0.1667, 0.3912], ["Si", 1.0, 0.5, 0.3527], ["Si", 0.1667, 0.8333, 0.3527], ["Si", 0.0, 0.0, 0.3527], ["Si", 0.1667, 0.3333, 0.3527], ["Si", 0.3333, 0.6667, 0.3527], ["Si", 0.3333, 0.1667, 0.3527], ["Si", 0.5, 0.5, 0.3527], ["Si", 0.6667, 0.8333, 0.3527], ["Si", 0.5, 1.0, 0.3527], ["Si", 0.6667, 0.3333, 0.3527], ["Si", 0.8333, 0.6667, 0.3527], ["Si", 0.8333, 0.1667, 0.3527], ["C", 0.1667, 0.6667, 0.3399], ["C", 0.3333, 0.0, 0.3399], ["C", 0.1667, 0.1667, 0.3399], ["C", 0.3333, 0.5, 0.3399], ["C", 0.5, 0.8333, 0.3399], ["C", 0.5, 0.3333, 0.3399], ["C", 0.6667, 0.6667, 0.3399], ["C", 0.8333, 0.0, 0.3399], ["C", 0.6667, 0.1667, 0.3399], ["C", 0.8333, 0.5, 0.3399], ["C", 0.0, 0.8333, 0.3399], ["C", 0.0, 0.3333, 0.3399], ["H", 0.1667, 0.6667, 0.3181], ["H", 0.3333, 0.0, 0.3181], ["H", 0.1667, 0.1667, 0.3181], ["H", 0.3333, 0.5, 0.3181], ["H", 0.5, 0.8333, 0.3181], ["H", 0.5, 0.3333, 0.3181], ["H", 0.6667, 0.6667, 0.3181], ["H", 0.8333, 0.0, 0.3181], ["H", 0.6667, 0.1667, 0.3181], ["H", 0.8333, 0.5, 0.3181], ["H", 0.0, 0.8333, 0.3181], ["H", 0.0, 0.3333, 0.3181], ["Si", 0.9955, 0.4977, 0.9983], ["Si", 0.1643, 0.8292, 0.0006], ["Si", 0.9997, 0.0018, 0.9994], ["Si", 0.164, 0.333, 0.9988], ["Si", 0.3345, 0.6676, 0.0007], ["Si", 0.3329, 0.165, 0.999], ["Si", 0.5003, 0.5022, 0.9994], ["Si", 0.6717, 0.8397, 0.9998], ["Si", 0.4988, 0.9992, 0.0037], ["Si", 0.6629, 0.3326, 0.999], ["Si", 0.8335, 0.6695, 0.9978], ["Si", 0.8286, 0.1677, 0.9992], ["C", 0.1647, 0.6632, 0.0129], ["C", 0.3306, 0.9988, 0.0132], ["C", 0.1675, 0.1676, 0.0122], ["C", 0.3322, 0.4993, 0.0126], ["C", 0.5015, 0.8337, 0.0135], ["C", 0.498, 0.3333, 0.0123], ["C", 0.6674, 0.6691, 0.0122], ["C", 0.8353, 0.0046, 0.013], ["C", 0.6649, 0.1686, 0.0134], ["C", 0.8306, 0.5003, 0.0117], ["C", 0.999, 0.8341, 0.0125], ["C", 0.9976, 0.3329, 0.012], ["Si", 0.1657, 0.6653, 0.0511], ["Si", 0.3329, 0.0001, 0.0516], ["Si", 0.1669, 0.167, 0.0507], ["Si", 0.3329, 0.4994, 0.051], ["Si", 0.5004, 0.8333, 0.0517], ["Si", 0.4997, 0.3335, 0.0508], ["Si", 0.6672, 0.667, 0.0507], ["Si", 0.8341, 0.001, 0.0511], ["Si", 0.6666, 0.1673, 0.0516], ["Si", 0.8328, 0.5002, 0.0504], ["Si", 0.9993, 0.8332, 0.0508], ["Si", 0.9997, 0.3333, 0.0506], ["C", 0.1667, 0.5, 0.0639], ["C", 0.3333, 0.8333, 0.0639], ["C", 0.1667, 1.0, 0.0639], ["C", 0.3333, 0.3333, 0.0639], ["C", 0.5, 0.6667, 0.0639], ["C", 0.5, 0.1667, 0.0639], ["C", 0.6667, 0.5, 0.0639], ["C", 0.8333, 0.8333, 0.0639], ["C", 0.6667, 1.0, 0.0639], ["C", 0.8333, 0.3333, 0.0639], ["C", 0.0, 0.6667, 0.0639], ["C", 0.0, 0.1667, 0.0639], ["Si", 0.1667, 0.5, 0.1025], ["Si", 0.3333, 0.8333, 0.1025], ["Si", 0.1667, 1.0, 0.1025], ["Si", 0.3333, 0.3333, 0.1025], ["Si", 0.5, 0.6667, 0.1025], ["Si", 0.5, 0.1667, 0.1025], ["Si", 0.6667, 0.5, 0.1025], ["Si", 0.8333, 0.8333, 0.1025], ["Si", 0.6667, 1.0, 0.1025], ["Si", 0.8333, 0.3333, 0.1025], ["Si", 0.0, 0.6667, 0.1025], ["Si", 0.0, 0.1667, 0.1025], ["C", 0.1667, 0.6667, 0.1153], ["C", 0.3333, 0.0, 0.1153], ["C", 0.1667, 0.1667, 0.1153], ["C", 0.3333, 0.5, 0.1153], ["C", 0.5, 0.8333, 0.1153], ["C", 0.5, 0.3333, 0.1153], ["C", 0.6667, 0.6667, 0.1153], ["C", 0.8333, 0.0, 0.1153], ["C", 0.6667, 0.1667, 0.1153], ["C", 0.8333, 0.5, 0.1153], ["C", 0.0, 0.8333, 0.1153], ["C", 0.0, 0.3333, 0.1153], ["Si", 0.1667, 0.6667, 0.1537], ["Si", 0.3333, 0.0, 0.1537], ["Si", 0.1667, 0.1667, 0.1537], ["Si", 0.3333, 0.5, 0.1537], ["Si", 0.5, 0.8333, 0.1537], ["Si", 0.5, 0.3333, 0.1537], ["Si", 0.6667, 0.6667, 0.1537], ["Si", 0.8333, 0.0, 0.1537], ["Si", 0.6667, 0.1667, 0.1537], ["Si", 0.8333, 0.5, 0.1537], ["Si", 0.0, 0.8333, 0.1537], ["Si", 0.0, 0.3333, 0.1537], ["C", 1.0, 0.5, 0.1664], ["C", 0.1667, 0.8333, 0.1664], ["C", 0.0, 0.0, 0.1664], ["C", 0.1667, 0.3333, 0.1664], ["C", 0.3333, 0.6667, 0.1664], ["C", 0.3333, 0.1667, 0.1664], ["C", 0.5, 0.5, 0.1664], ["C", 0.6667, 0.8333, 0.1664], ["C", 0.5, 1.0, 0.1664], ["C", 0.6667, 0.3333, 0.1664], ["C", 0.8333, 0.6667, 0.1664], ["C", 0.8333, 0.1667, 0.1664], ["Si", 1.0, 0.5, 0.2049], ["Si", 0.1667, 0.8333, 0.2049], ["Si", 0.0, 0.0, 0.2049], ["Si", 0.1667, 0.3333, 0.2049], ["Si", 0.3333, 0.6667, 0.2049], ["Si", 0.3333, 0.1667, 0.2049], ["Si", 0.5, 0.5, 0.2049], ["Si", 0.6667, 0.8333, 0.2049], ["Si", 0.5, 1.0, 0.2049], ["Si", 0.6667, 0.3333, 0.2049], ["Si", 0.8333, 0.6667, 0.2049], ["Si", 0.8333, 0.1667, 0.2049], ["C", 0.1667, 0.6667, 0.2178], ["C", 0.3333, 0.0, 0.2178], ["C", 0.1667, 0.1667, 0.2178], ["C", 0.3333, 0.5, 0.2178], ["C", 0.5, 0.8333, 0.2178], ["C", 0.5, 0.3333, 0.2178], ["C", 0.6667, 0.6667, 0.2178], ["C", 0.8333, 0.0, 0.2178], ["C", 0.6667, 0.1667, 0.2178], ["C", 0.8333, 0.5, 0.2178], ["C", 0.0, 0.8333, 0.2178], ["C", 0.0, 0.3333, 0.2178], ["H", 0.1667, 0.6667, 0.2396], ["H", 0.3333, 0.0, 0.2396], ["H", 0.1667, 0.1667, 0.2396], ["H", 0.3333, 0.5, 0.2396], ["H", 0.5, 0.8333, 0.2396], ["H", 0.5, 0.3333, 0.2396], ["H", 0.6667, 0.6667, 0.2396], ["H", 0.8333, 0.0, 0.2396], ["H", 0.6667, 0.1667, 0.2396], ["H", 0.8333, 0.5, 0.2396], ["H", 0.0, 0.8333, 0.2396], ["H", 0.0, 0.3333, 0.2396], ["La", 0.3006, 0.228, 0.6139], ["O", 0.3647, 0.6728, 0.7353], ["O", 0.662, 0.8047, 0.7921], ["O", 0.2107, 0.8548, 0.5897], ["La", 0.1446, 0.4452, 0.8751], ["N", 0.3789, 0.4985, 0.7886], ["O", 0.8157, 0.6574, 0.5941], ["La", 0.3516, 0.8421, 0.8805], ["O", 0.762, 0.1814, 0.831], ["O", 0.8082, 0.1979, 0.5901], ["O", 0.9323, 0.2519, 0.8945], ["O", 0.9181, 0.9125, 0.8912], ["La", 0.5384, 0.1156, 0.8131], ["O", 0.8514, 0.8581, 0.644], ["La", 0.7771, 0.4947, 0.9314], ["N", 0.2621, 0.3104, 0.8581], ["La", 0.5039, 0.276, 0.7482], ["O", 0.9683, 0.0928, 0.7044], ["O", 0.0001, 0.6538, 0.9149], ["O", 0.9692, 0.2981, 0.6532], ["La", 0.5261, 0.0886, 0.9393], ["O", 0.8371, 0.6756, 0.9647], ["O", 0.9386, 0.5686, 0.6436], ["La", 0.5098, 0.3896, 0.8697], ["O", 0.0271, 0.0216, 0.8257], ["O", 0.3015, 0.9089, 0.9207], ["La", 0.5956, 0.7086, 0.7504], ["N", 0.6008, 0.2517, 0.8997], ["O", 0.6613, 0.9035, 0.7187], ["La", 0.167, 0.4794, 0.7578], ["O", 0.6786, 0.8567, 0.9672], ["La", 0.1337, 0.304, 0.6871], ["O", 0.3716, 0.8732, 0.8021], ["La", 0.7926, 0.1512, 0.7336], ["O", 0.4962, 0.467, 0.5912], ["N", 0.0036, 0.5162, 0.5927], ["La", 0.6218, 0.6752, 0.6215], ["O", 0.3034, 0.7231, 0.6474], ["La", 0.3498, 0.883, 0.754], ["O", 0.5758, 0.6806, 0.6722], ["La", 0.4376, 0.789, 0.6874], ["O", 0.5109, 0.3233, 0.8201], ["La", 0.8779, 0.0715, 0.62], ["Y", 0.6037, 0.541, 0.8032], ["La", 0.2549, 0.2569, 0.8096], ["O", 0.2251, 0.6516, 0.8473], ["O", 0.2579, 0.9842, 0.8512], ["La", 0.8191, 0.8441, 0.6912], ["O", 0.3472, 0.6772, 0.9677], ["O", 0.9907, 0.4973, 0.9653], ["La", 0.7768, 0.4128, 0.61], ["O", 0.1592, 0.1304, 0.9132], ["O", 0.2806, 0.0261, 0.6389], ["La", 0.8467, 0.4145, 0.6791], ["O", 0.1633, 0.3295, 0.9655], ["O", 0.3522, 0.9366, 0.709], ["N", 0.9908, 0.192, 0.7682], ["O", 0.6515, 0.3197, 0.9659], ["La", 0.843, 0.0474, 0.806], ["La", 0.5283, 0.4528, 0.6839], ["La", 0.8909, 0.0915, 0.9322], ["O", 0.7898, 0.5993, 0.6969], ["Y", 0.1724, 0.6518, 0.9398], ["O", 0.5481, 0.9968, 0.6586], ["O", 0.6047, 0.5693, 0.905], ["O", 0.3157, 0.363, 0.6521], ["O", 0.9071, 0.8339, 0.7376], ["La", 0.1022, 0.0745, 0.7438], ["O", 0.4981, 0.5033, 0.9662], ["La", 0.3225, 0.3206, 0.937], ["La", 0.691, 0.796, 0.8776], ["N", 0.669, 0.5235, 0.7604], ["O", 0.1663, 0.3332, 0.5927], ["La", 0.8935, 0.6169, 0.7405], ["N", 0.6627, 0.8672, 0.5969], ["Y", 0.7165, 0.1488, 0.8777], ["O", 0.5984, 0.1112, 0.7668], ["O", 0.6494, 0.268, 0.7115], ["La", 0.0385, 0.817, 0.6237], ["La", 0.4355, 0.1143, 0.6769], ["O", 0.9983, 0.0045, 0.9663], ["O", 0.1686, 0.8222, 0.968], ["La", 0.5245, 0.7024, 0.936], ["La", 0.0687, 0.891, 0.9328], ["O", 0.6187, 0.3483, 0.6527], ["O", 0.3445, 0.6709, 0.5924], ["N", 0.3031, 0.6166, 0.9064], ["Y", 0.1219, 0.0714, 0.8695], ["O", 0.5927, 0.6163, 0.8442], ["N", 0.4982, 0.1693, 0.5796], ["N", 0.0377, 0.0172, 0.5968], ["N", 0.3304, 0.2797, 0.7149], ["La", 0.1513, 0.8699, 0.8118], ["La", 0.4279, 0.9047, 0.6163], ["O", 0.5665, 0.9047, 0.8514], ["O", 0.8071, 0.1667, 0.9665], ["O", 0.0005, 0.3981, 0.7174], ["O", 0.1141, 0.6713, 0.7667], ["La", 0.1516, 0.5063, 0.624], ["La", 0.4242, 0.7037, 0.821], ["N", 0.2701, 0.0647, 0.7788], ["O", 0.337, 0.1562, 0.9656], ["N", 0.6421, 0.9622, 0.9099]]}, "structure_after_r2scan": {"lattice_angstrom": [[9.228, 5.328, 0.0], [-9.228, 5.328, 0.0], [0.0, 0.0, 49.142]], "sites_fractional": [["Si", 0.0026, 0.5017, 0.5588], ["Si", 0.1729, 0.8316, 0.557], ["Si", 0.0106, 0.0006, 0.5623], ["Si", 0.1677, 0.3325, 0.5591], ["Si", 0.3332, 0.6655, 0.5589], ["Si", 0.3537, 0.1653, 0.5533], ["Si", 0.4975, 0.4949, 0.5581], ["Si", 0.6664, 0.8435, 0.5621], ["Si", 0.4998, 0.0219, 0.5546], ["Si", 0.6431, 0.3108, 0.5534], ["Si", 0.827, 0.6624, 0.5599], ["Si", 0.8338, 0.1733, 0.5582], ["C", 0.1681, 0.665, 0.5445], ["C", 0.3278, 0.9936, 0.541], ["C", 0.1755, 0.1667, 0.5471], ["C", 0.3338, 0.4996, 0.5457], ["C", 0.4994, 0.8416, 0.5476], ["C", 0.4993, 0.3393, 0.5411], ["C", 0.6638, 0.67, 0.5474], ["C", 0.8393, 0.0041, 0.548], ["C", 0.6725, 0.166, 0.5415], ["C", 0.8238, 0.4917, 0.5471], ["C", 0.9993, 0.8287, 0.5472], ["C", 0.0027, 0.3342, 0.5454], ["Si", 0.167, 0.6659, 0.5066], ["Si", 0.3316, 0.998, 0.5043], ["Si", 0.1684, 0.1664, 0.5072], ["Si", 0.333, 0.4998, 0.507], ["Si", 0.4999, 0.8356, 0.5074], ["Si", 0.4999, 0.3353, 0.5043], ["Si", 0.6662, 0.668, 0.5077], ["Si", 0.8347, 0.0004, 0.5081], ["Si", 0.6684, 0.1663, 0.5046], ["Si", 0.8309, 0.4977, 0.5072], ["Si", 0.9991, 0.8324, 0.5076], ["Si", 0.0009, 0.3336, 0.507], ["C", 0.1667, 0.5, 0.4937], ["C", 0.3333, 0.8333, 0.4937], ["C", 0.1667, 1.0, 0.4937], ["C", 0.3333, 0.3333, 0.4937], ["C", 0.5, 0.6667, 0.4937], ["C", 0.5, 0.1667, 0.4937], ["C", 0.6667, 0.5, 0.4937], ["C", 0.8333, 0.8333, 0.4937], ["C", 0.6667, 1.0, 0.4937], ["C", 0.8333, 0.3333, 0.4937], ["C", 0.0, 0.6667, 0.4937], ["C", 0.0, 0.1667, 0.4937], ["Si", 0.1667, 0.5, 0.4552], ["Si", 0.3333, 0.8333, 0.4552], ["Si", 0.1667, 1.0, 0.4552], ["Si", 0.3333, 0.3333, 0.4552], ["Si", 0.5, 0.6667, 0.4552], ["Si", 0.5, 0.1667, 0.4552], ["Si", 0.6667, 0.5, 0.4552], ["Si", 0.8333, 0.8333, 0.4552], ["Si", 0.6667, 1.0, 0.4552], ["Si", 0.8333, 0.3333, 0.4552], ["Si", 0.0, 0.6667, 0.4552], ["Si", 0.0, 0.1667, 0.4552], ["C", 0.1667, 0.6667, 0.4423], ["C", 0.3333, 0.0, 0.4423], ["C", 0.1667, 0.1667, 0.4423], ["C", 0.3333, 0.5, 0.4423], ["C", 0.5, 0.8333, 0.4423], ["C", 0.5, 0.3333, 0.4423], ["C", 0.6667, 0.6667, 0.4423], ["C", 0.8333, 0.0, 0.4423], ["C", 0.6667, 0.1667, 0.4423], ["C", 0.8333, 0.5, 0.4423], ["C", 0.0, 0.8333, 0.4423], ["C", 0.0, 0.3333, 0.4423], ["Si", 0.1667, 0.6667, 0.4039], ["Si", 0.3333, 0.0, 0.4039], ["Si", 0.1667, 0.1667, 0.4039], ["Si", 0.3333, 0.5, 0.4039], ["Si", 0.5, 0.8333, 0.4039], ["Si", 0.5, 0.3333, 0.4039], ["Si", 0.6667, 0.6667, 0.4039], ["Si", 0.8333, 0.0, 0.4039], ["Si", 0.6667, 0.1667, 0.4039], ["Si", 0.8333, 0.5, 0.4039], ["Si", 0.0, 0.8333, 0.4039], ["Si", 0.0, 0.3333, 0.4039], ["C", 1.0, 0.5, 0.3912], ["C", 0.1667, 0.8333, 0.3912], ["C", 0.0, 0.0, 0.3912], ["C", 0.1667, 0.3333, 0.3912], ["C", 0.3333, 0.6667, 0.3912], ["C", 0.3333, 0.1667, 0.3912], ["C", 0.5, 0.5, 0.3912], ["C", 0.6667, 0.8333, 0.3912], ["C", 0.5, 1.0, 0.3912], ["C", 0.6667, 0.3333, 0.3912], ["C", 0.8333, 0.6667, 0.3912], ["C", 0.8333, 0.1667, 0.3912], ["Si", 1.0, 0.5, 0.3527], ["Si", 0.1667, 0.8333, 0.3527], ["Si", 0.0, 0.0, 0.3527], ["Si", 0.1667, 0.3333, 0.3527], ["Si", 0.3333, 0.6667, 0.3527], ["Si", 0.3333, 0.1667, 0.3527], ["Si", 0.5, 0.5, 0.3527], ["Si", 0.6667, 0.8333, 0.3527], ["Si", 0.5, 1.0, 0.3527], ["Si", 0.6667, 0.3333, 0.3527], ["Si", 0.8333, 0.6667, 0.3527], ["Si", 0.8333, 0.1667, 0.3527], ["C", 0.1667, 0.6667, 0.3399], ["C", 0.3333, 0.0, 0.3399], ["C", 0.1667, 0.1667, 0.3399], ["C", 0.3333, 0.5, 0.3399], ["C", 0.5, 0.8333, 0.3399], ["C", 0.5, 0.3333, 0.3399], ["C", 0.6667, 0.6667, 0.3399], ["C", 0.8333, 0.0, 0.3399], ["C", 0.6667, 0.1667, 0.3399], ["C", 0.8333, 0.5, 0.3399], ["C", 0.0, 0.8333, 0.3399], ["C", 0.0, 0.3333, 0.3399], ["H", 0.1667, 0.6667, 0.3181], ["H", 0.3333, 0.0, 0.3181], ["H", 0.1667, 0.1667, 0.3181], ["H", 0.3333, 0.5, 0.3181], ["H", 0.5, 0.8333, 0.3181], ["H", 0.5, 0.3333, 0.3181], ["H", 0.6667, 0.6667, 0.3181], ["H", 0.8333, 0.0, 0.3181], ["H", 0.6667, 0.1667, 0.3181], ["H", 0.8333, 0.5, 0.3181], ["H", 0.0, 0.8333, 0.3181], ["H", 0.0, 0.3333, 0.3181], ["Si", 0.9942, 0.4957, 0.9986], ["Si", 0.1636, 0.825, 0.0007], ["Si", 0.0013, 0.0001, 0.999], ["Si", 0.1619, 0.3313, 0.9993], ["Si", 0.3324, 0.6639, 0.0007], ["Si", 0.333, 0.1647, 0.9991], ["Si", 0.4988, 0.499, 0.9995], ["Si", 0.6716, 0.8373, 0.9995], ["Si", 0.4981, 0.9974, 0.0081], ["Si", 0.6618, 0.3322, 0.999], ["Si", 0.833, 0.6682, 0.9981], ["Si", 0.8279, 0.1647, 0.999], ["C", 0.1641, 0.6606, 0.0131], ["C", 0.3301, 0.997, 0.013], ["C", 0.1672, 0.1662, 0.0121], ["C", 0.3314, 0.4974, 0.0126], ["C", 0.5008, 0.8315, 0.0132], ["C", 0.4976, 0.3317, 0.0125], ["C", 0.6661, 0.6673, 0.012], ["C", 0.8352, 0.0021, 0.0125], ["C", 0.6641, 0.1669, 0.0132], ["C", 0.8297, 0.4988, 0.0118], ["C", 0.9997, 0.8327, 0.0123], ["C", 0.9953, 0.3306, 0.0121], ["Si", 0.1651, 0.6642, 0.0511], ["Si", 0.3321, 0.9998, 0.052], ["Si", 0.1669, 0.167, 0.0506], ["Si", 0.3324, 0.4989, 0.0509], ["Si", 0.5003, 0.8323, 0.0521], ["Si", 0.4995, 0.3336, 0.0508], ["Si", 0.6672, 0.6668, 0.0506], ["Si", 0.8346, 0.0006, 0.0508], ["Si", 0.6671, 0.1676, 0.052], ["Si", 0.8324, 0.5002, 0.0504], ["Si", 0.9991, 0.8326, 0.0507], ["Si", 0.9993, 0.3327, 0.0506], ["C", 0.1667, 0.5, 0.0639], ["C", 0.3333, 0.8333, 0.0639], ["C", 0.1667, 1.0, 0.0639], ["C", 0.3333, 0.3333, 0.0639], ["C", 0.5, 0.6667, 0.0639], ["C", 0.5, 0.1667, 0.0639], ["C", 0.6667, 0.5, 0.0639], ["C", 0.8333, 0.8333, 0.0639], ["C", 0.6667, 1.0, 0.0639], ["C", 0.8333, 0.3333, 0.0639], ["C", 0.0, 0.6667, 0.0639], ["C", 0.0, 0.1667, 0.0639], ["Si", 0.1667, 0.5, 0.1025], ["Si", 0.3333, 0.8333, 0.1025], ["Si", 0.1667, 1.0, 0.1025], ["Si", 0.3333, 0.3333, 0.1025], ["Si", 0.5, 0.6667, 0.1025], ["Si", 0.5, 0.1667, 0.1025], ["Si", 0.6667, 0.5, 0.1025], ["Si", 0.8333, 0.8333, 0.1025], ["Si", 0.6667, 1.0, 0.1025], ["Si", 0.8333, 0.3333, 0.1025], ["Si", 0.0, 0.6667, 0.1025], ["Si", 0.0, 0.1667, 0.1025], ["C", 0.1667, 0.6667, 0.1153], ["C", 0.3333, 0.0, 0.1153], ["C", 0.1667, 0.1667, 0.1153], ["C", 0.3333, 0.5, 0.1153], ["C", 0.5, 0.8333, 0.1153], ["C", 0.5, 0.3333, 0.1153], ["C", 0.6667, 0.6667, 0.1153], ["C", 0.8333, 0.0, 0.1153], ["C", 0.6667, 0.1667, 0.1153], ["C", 0.8333, 0.5, 0.1153], ["C", 0.0, 0.8333, 0.1153], ["C", 0.0, 0.3333, 0.1153], ["Si", 0.1667, 0.6667, 0.1537], ["Si", 0.3333, 0.0, 0.1537], ["Si", 0.1667, 0.1667, 0.1537], ["Si", 0.3333, 0.5, 0.1537], ["Si", 0.5, 0.8333, 0.1537], ["Si", 0.5, 0.3333, 0.1537], ["Si", 0.6667, 0.6667, 0.1537], ["Si", 0.8333, 0.0, 0.1537], ["Si", 0.6667, 0.1667, 0.1537], ["Si", 0.8333, 0.5, 0.1537], ["Si", 0.0, 0.8333, 0.1537], ["Si", 0.0, 0.3333, 0.1537], ["C", 1.0, 0.5, 0.1664], ["C", 0.1667, 0.8333, 0.1664], ["C", 0.0, 0.0, 0.1664], ["C", 0.1667, 0.3333, 0.1664], ["C", 0.3333, 0.6667, 0.1664], ["C", 0.3333, 0.1667, 0.1664], ["C", 0.5, 0.5, 0.1664], ["C", 0.6667, 0.8333, 0.1664], ["C", 0.5, 1.0, 0.1664], ["C", 0.6667, 0.3333, 0.1664], ["C", 0.8333, 0.6667, 0.1664], ["C", 0.8333, 0.1667, 0.1664], ["Si", 1.0, 0.5, 0.2049], ["Si", 0.1667, 0.8333, 0.2049], ["Si", 0.0, 0.0, 0.2049], ["Si", 0.1667, 0.3333, 0.2049], ["Si", 0.3333, 0.6667, 0.2049], ["Si", 0.3333, 0.1667, 0.2049], ["Si", 0.5, 0.5, 0.2049], ["Si", 0.6667, 0.8333, 0.2049], ["Si", 0.5, 1.0, 0.2049], ["Si", 0.6667, 0.3333, 0.2049], ["Si", 0.8333, 0.6667, 0.2049], ["Si", 0.8333, 0.1667, 0.2049], ["C", 0.1667, 0.6667, 0.2178], ["C", 0.3333, 0.0, 0.2178], ["C", 0.1667, 0.1667, 0.2178], ["C", 0.3333, 0.5, 0.2178], ["C", 0.5, 0.8333, 0.2178], ["C", 0.5, 0.3333, 0.2178], ["C", 0.6667, 0.6667, 0.2178], ["C", 0.8333, 0.0, 0.2178], ["C", 0.6667, 0.1667, 0.2178], ["C", 0.8333, 0.5, 0.2178], ["C", 0.0, 0.8333, 0.2178], ["C", 0.0, 0.3333, 0.2178], ["H", 0.1667, 0.6667, 0.2396], ["H", 0.3333, 0.0, 0.2396], ["H", 0.1667, 0.1667, 0.2396], ["H", 0.3333, 0.5, 0.2396], ["H", 0.5, 0.8333, 0.2396], ["H", 0.5, 0.3333, 0.2396], ["H", 0.6667, 0.6667, 0.2396], ["H", 0.8333, 0.0, 0.2396], ["H", 0.6667, 0.1667, 0.2396], ["H", 0.8333, 0.5, 0.2396], ["H", 0.0, 0.8333, 0.2396], ["H", 0.0, 0.3333, 0.2396], ["La", 0.2946, 0.2064, 0.6135], ["O", 0.3563, 0.6278, 0.7341], ["O", 0.6565, 0.7584, 0.7921], ["O", 0.2153, 0.8544, 0.5893], ["La", 0.1381, 0.4206, 0.8734], ["N", 0.3792, 0.4619, 0.7886], ["O", 0.813, 0.6488, 0.5939], ["La", 0.3607, 0.8218, 0.8805], ["O", 0.7701, 0.1527, 0.8305], ["O", 0.8099, 0.1912, 0.5909], ["O", 0.9365, 0.2224, 0.894], ["O", 0.9342, 0.9132, 0.8961], ["La", 0.5426, 0.0815, 0.8135], ["O", 0.8538, 0.841, 0.6443], ["La", 0.7841, 0.499, 0.933], ["N", 0.2522, 0.2869, 0.8546], ["La", 0.5131, 0.2403, 0.7475], ["O", 0.9734, 0.0618, 0.7046], ["O", 0.0056, 0.6545, 0.9153], ["O", 0.9802, 0.2766, 0.654], ["La", 0.5245, 0.0925, 0.9378], ["O", 0.8373, 0.675, 0.965], ["O", 0.9411, 0.5471, 0.6444], ["La", 0.4962, 0.3544, 0.8718], ["O", 0.0091, 0.9716, 0.8283], ["O", 0.3157, 0.8826, 0.9216], ["La", 0.5799, 0.6556, 0.7507], ["N", 0.6041, 0.2203, 0.8978], ["O", 0.662, 0.8626, 0.72], ["La", 0.1642, 0.4424, 0.7594], ["O", 0.6751, 0.8534, 0.9667], ["La", 0.1398, 0.278, 0.6884], ["O", 0.3832, 0.8356, 0.8024], ["La", 0.7958, 0.1133, 0.7336], ["O", 0.4944, 0.4586, 0.5911], ["N", 0.0031, 0.5147, 0.5928], ["La", 0.6197, 0.6633, 0.6212], ["O", 0.3125, 0.698, 0.6476], ["La", 0.3503, 0.8498, 0.755], ["O", 0.5795, 0.6548, 0.6726], ["La", 0.4421, 0.7638, 0.6878], ["O", 0.5064, 0.2844, 0.8211], ["La", 0.8755, 0.0565, 0.6208], ["Y", 0.6037, 0.5021, 0.8043], ["La", 0.2534, 0.2161, 0.8088], ["O", 0.218, 0.6371, 0.8456], ["O", 0.2655, 0.9607, 0.8509], ["La", 0.8224, 0.8105, 0.6918], ["O", 0.3487, 0.6741, 0.9677], ["O", 0.9885, 0.496, 0.9656], ["La", 0.7747, 0.4013, 0.6101], ["O", 0.2335, 0.1291, 0.9088], ["O", 0.2776, 0.0052, 0.6397], ["La", 0.8485, 0.3837, 0.6791], ["O", 0.1564, 0.3281, 0.9661], ["O", 0.3538, 0.9077, 0.7099], ["N", 0.9977, 0.1536, 0.7691], ["O", 0.6501, 0.3169, 0.9659], ["La", 0.8386, 0.0048, 0.8062], ["La", 0.5305, 0.4247, 0.6822], ["La", 0.8691, 0.0606, 0.9335], ["O", 0.7848, 0.5629, 0.6981], ["Y", 0.1723, 0.6383, 0.9395], ["O", 0.5487, 0.9721, 0.659], ["O", 0.6099, 0.5528, 0.9053], ["O", 0.3172, 0.3349, 0.6522], ["O", 0.9262, 0.8011, 0.7364], ["La", 0.109, 0.0378, 0.744], ["O", 0.496, 0.4953, 0.9662], ["La", 0.3112, 0.3171, 0.9379], ["La", 0.712, 0.7754, 0.8768], ["N", 0.6742, 0.4827, 0.7619], ["O", 0.1662, 0.325, 0.5925], ["La", 0.897, 0.58, 0.7414], ["N", 0.6592, 0.8573, 0.5972], ["Y", 0.7232, 0.1187, 0.8763], ["O", 0.6042, 0.0751, 0.7672], ["O", 0.6566, 0.23, 0.712], ["La", 0.0352, 0.7977, 0.6224], ["La", 0.4326, 0.0855, 0.6776], ["O", 0.0055, 0.0032, 0.9657], ["O", 0.1739, 0.8163, 0.9682], ["La", 0.5237, 0.6912, 0.9354], ["La", 0.0925, 0.8966, 0.933], ["O", 0.6277, 0.3191, 0.6529], ["O", 0.3385, 0.6606, 0.5921], ["N", 0.2944, 0.5847, 0.9058], ["Y", 0.1272, 0.0499, 0.8691], ["O", 0.5995, 0.5797, 0.8455], ["N", 0.4979, 0.1668, 0.5789], ["N", 0.0371, 0.0085, 0.597], ["N", 0.3426, 0.2493, 0.7142], ["La", 0.1582, 0.8161, 0.8143], ["La", 0.4274, 0.8866, 0.6167], ["O", 0.5776, 0.8756, 0.8501], ["O", 0.7984, 0.1589, 0.9664], ["O", 0.9992, 0.3634, 0.7184], ["O", 0.1137, 0.633, 0.7692], ["La", 0.1472, 0.49, 0.6236], ["La", 0.4272, 0.6647, 0.8226], ["N", 0.2702, 0.0147, 0.7786], ["O", 0.3366, 0.1519, 0.9658], ["N", 0.6451, 0.928, 0.9073]]}, "definitions": "The barrier for holes is the channel's valence edge less the insulator's, and that for electrons is the insulator's conduction edge less the channel's. By our own rule, the glass's valence edge passes over one filled level for every 20 anions, which in oxides usually puts it 0.2 to 0.7 eV under the highest, and with nitrogen can put it further. Its conduction edge passes over up to as many empty levels that are spread over fewer than ten atoms.", "run_times": ["r²SCAN and HSE06 on the channel's crystal (8 atoms): 8 s on 16 vCPUs (Intel Xeon).", "melt, quench and vibrations of the glass with PET-MAD, 6 runs (92 atoms): 2,166 to 2,359 s each on 4 vCPUs (AMD EPYC).", "r²SCAN relaxation of the glass in the DFT code, 6 runs (92 atoms): 174 to 456 s each on 16 vCPUs (AMD EPYC).", "levels of the glass in the DFT code, once with HSE06 and twice with dielectric-dependent PBE0, 6 runs (92 atoms): 299 to 499 s each on 16 vCPUs (AMD EPYC, Intel Xeon).", "melt and quench of the insulator on the channel with PET-MAD, 10 runs (271 atoms): 643 to 1,939 s each on 16 vCPUs (AMD EPYC, Intel Xeon).", "r²SCAN relaxation of the stack in the DFT code, 10 runs (367 atoms): 339 to 830 s each on 16 vCPUs (AMD EPYC, Intel Xeon)."]}